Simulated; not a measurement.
{"formula": "CsLiZrSe3", "space_group": "P2_1/m", "property": "Bader charges", "method": {"name": "r²SCAN+rVV10, with Bader's analysis of the density", "program": "our DFT code", "known_error": "In our tests on over 100 crystals, our DFT code's and VASP's mean charges of an element differed by 0.01 e in the median, and by about 0.3 e at most, in perchlorates, where our DFT code's match a calculation with all the electrons."}, "notes": ["Sites are numbered by element in the order of the structure's list, and are given only where an element's atoms differ by 0.05 e or more.", "A Bader charge is not an oxidation state: in a salt it's usually smaller, and in an alloy it also counts how the atoms share the space.", "Our own script averages the atoms' charges, and gives any maximum of the density on a bond between two like atoms of a non-metal or metalloid to those atoms.", "The remaining notes are on the crystal's structure and ground state.", "The gap in r²SCAN+rVV10 is typically 20 to 30% too narrow, by our tests."], "caution": "The crystal's structure or ground state is in some doubt; see the notes after the results.", "values": {"mean_charges_e": {"Cs": 0.8, "Li": 0.86, "Zr": 2.07, "Se": -1.25}, "charges_of_unlike_sites_e": {"Se1": -1.23, "Se2": -1.16, "Se3": -1.35}, "mean_basin_volumes_Å3": {"Cs": 37.3, "Li": 3.5, "Zr": 13.6, "Se": 37.5}}, "structure": {"cell": {"a": 9.259, "b": 4.002, "c": 9.957, "beta": 112.36}, "sites": [["Cs", "2e", 0.2284, 0.25, 0.265], ["Li", "2e", 0.0753, 0.25, 0.6034], ["Zr", "2e", 0.6806, 0.25, 0.1532], ["Se", "2e", 0.1333, 0.25, 0.871], ["Se", "2e", 0.5255, 0.25, 0.8549], ["Se", "2e", 0.7848, 0.25, 0.4356]], "relaxed_in": "r²SCAN+rVV10", "starting_structure": "a calculated one from the Alexandria database"}, "ground_state": {"method": "r²SCAN+rVV10", "program": "our DFT code", "energy_above_hull_meV_per_atom": 7, "magnetic_order": "none"}, "notes_on_the_results": {"notes": ["The basins leave out 2% of the cell, where the density is under 0.001 electrons per bohr³.", "The remaining notes are on the crystal's structure and ground state.", "The crystal lies 7 meV per atom above another structure of this formula, one from OQMD in space group Cmcm."]}, "run_times": {"this_property": ["Our DFT code, r²SCAN+rVV10 single point with Bader charges (12 atoms, 120 k-points): 8 s on 16 vCPUs (AMD EPYC)."]}}